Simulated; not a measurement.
{"formula": "Ba3Am2O7", "space_group": "I4/mmm", "property": "relaxed structure and formation energy", "method": {"name": "r²SCAN", "program": "dft", "known_error": "On compounds of Pa to Cm in our tests, with or without rVV10, it missed over 50 measured formation enthalpies by 0.07 to 0.08 eV per atom and 147 volumes by 2.2% on average."}, "notes": ["DFT took every step of the relaxation. No distortion of lower symmetry was looked for, except any that an order of spins or orbitals brings, so the crystal may be unstable against one.", "The values with spin–orbit coupling rest on a further run, with no atom moved and the spins started along c. All the others leave it out. With Pa to Cm we haven't tested the coupling's effect on the formation energy against measurement, and it can differ much between functionals and between programs.", "The hull is built from a list of measured and predicted phases of these elements, in the same method. Most of those were relaxed by a learned potential and then loosely by DFT, which in a few left the potential's cell as it was.", "In our tests the cohesive energies of Th to Cm missed by up to 1 eV per atom.", "The density takes Am's mass number as 243.", "The states at the Fermi level are averaged over about 0.1 eV.", "A label such as Ba1 counts that element's sites, in the structure's order.", "The formation energy is relative to bcc Ba, distorted double hcp Am (antiferromagnetic in r²SCAN, unlike the real metal) and O₂ molecules.", "Our list of phases has no other structure of this formula, so none was compared.", "Nearly all the compounds of Am from which the hull is built are copies of like elements' compounds, so a missing competing phase is likelier than usual.", "A partly filled 5f shell has several states in r²SCAN, and a calculation can end in one that is up to 0.1 eV per atom above the lowest, with another gap and another ranking of the magnetic orders. In our tests against measurement, r²SCAN bound trivalent americium too weakly, by about 0.8 eV for each Am atom, and tetravalent by 0.4. So it can make americium divalent where it really isn't.", "The moments on americium are the spins alone, without the orbital moment, which opposes the spin and is usually as large or larger. The real moments on americium, and their order, may be quite different, or they may vanish.", "Americium has no stable isotope, so this crystal is radioactive.", "r²SCAN can give a metal moments that are too large, or that the real one lacks, and can choose the wrong order."], "structure": {"cell": {"a": 4.407, "c": 22.052}, "sites": [["Ba", "2a", 0, 0, 0], ["Ba", "4e", 0, 0, 0.1862], ["Am", "4e", 0, 0, 0.4005], ["O", "2b", 0, 0, 0.5], ["O", "4e", 0, 0, 0.3014], ["O", "8g", 0, 0.5, 0.0982]], "relaxed_in": "r²SCAN", "before_relaxation": {"source": "a guess, made by putting other elements into another crystal's structure, with its cell estimated from like compounds, by learned potentials and a fit to DFT's volumes", "left_out_as_compressed": true, "compared_with": "the relaxed cell, which is over 3% larger"}}, "values": {"formation_energy_eV_per_atom": -3.013, "energy_above_hull_meV_per_atom": 14, "cohesive_energy_eV_per_atom": 5.56, "band_gap_eV": 0.0, "states_at_fermi_level_per_eV_per_atom": 0.16, "unenhanced_sommerfeld_coefficient_mJ_per_K2_per_mol_of_atoms": 0.37, "density_g_per_cm3": 7.83, "volume_Å3_per_atom": 17.85, "magnetic_order": "antiferromagnetic", "kind_of_order_is_decided_in_this_method": true, "net_moment_μB_per_formula_unit": 0.0, "formation_energy_with_spin_orbit_eV_per_atom": -3.081, "band_gap_with_spin_orbit_eV": 0.0, "states_at_fermi_level_with_spin_orbit_per_eV_per_atom": 0.16, "dimensions_of_bonding": 3, "is_polar": false, "nearest_neighbours_Å": {"Am–O": 2.19, "Ba–O": 2.54}, "neighbours": {"Ba1": "12 O (8 at 3.09 and 4 at 3.12 Å) [BaO₁₂ cuboctahedron]", "Ba2": "9 O (1 at 2.54, 4 at 2.94 and 4 at 3.13 Å)", "Am": "6 O (2 at 2.19 and 4 at 2.20 Å) [AmO₆ octahedron]", "O1": "2 Am at 2.19 Å (180° apart) and 4 Ba at 3.12 Å", "O2": "1 Am at 2.19 Å and 5 Ba (1 at 2.54 and 4 at 3.13 Å)", "O3": "2 Am at 2.20 Å (178° apart) and 4 Ba (2 at 2.94 and 2 at 3.09 Å)"}, "shortest_distances_of_other_pairs_Å": {"Ba–Am": 3.66}, "lowest_mixture_of_other_formulas": [{"formula": "Ba2AmO4", "space_group": "Pbam", "share_of_atoms": 0.583, "formation_energy_eV_per_atom": -2.989, "structure_is_by_analogy": true}, {"formula": "BaAmO3", "space_group": "R-3c", "share_of_atoms": 0.417, "formation_energy_eV_per_atom": -3.08, "structure_is_by_analogy": true}], "energy_above_that_mixture_meV_per_atom": 14}, "notes_on_the_results": {"notes": ["Through its 12 O, Ba1 shares faces with 6 Ba and 8 Am, and corners with 12 Ba. Through its 9 O, Ba2 shares faces with 5 Ba and 4 Am, edges with 4 Ba, and corners with 8 Ba and 1 Am. Through its 6 O, Am shares faces with 8 Ba, and corners with 1 Ba and 5 Am (Am–O–Am 178 to 180°).", "The relaxed crystal is itself among the listed phases, one built by analogy with a form of Ba₃Pu₂O₇.", "Its electrons could fill whole bands, but these overlap the next by at least 1.69 eV. r²SCAN puts the filled 5f levels of americium too high and the empty ones too low, which can close a gap. Such salts are usually insulators, so the real crystal may well have a gap."]}, "run_times": {"relaxation_and_ground_state": ["r²SCAN single point, 4 runs (12 atoms, spin-polarised): from 40 s (64 k-points) to 54 s (128 k-points, light settings) on 4 vCPUs (Intel Xeon), summing to 3.0 min.", "r²SCAN single point, 8 runs (spin-polarised): from 12 s to 69 s (both of those: 24 atoms, 64 k-points, light settings) on 16 vCPUs (Intel Xeon), summing to 4.9 min.", "r²SCAN relaxation (12 atoms, 243 k-points, spin-polarised, 9 steps): 1.9 min on 16 vCPUs (Intel Xeon).", "r²SCAN single point with band energies (12 atoms, 512 k-points, bands at 127 k-points, spin-polarised): 75 s on 16 vCPUs (Intel Xeon).", "r²SCAN single point with density of states (12 atoms, 147 k-points, 1,176-point k-mesh for the density of states, spin-polarised): 35 s on 16 vCPUs (Intel Xeon).", "r²SCAN+SOC single point with density of states (12 atoms, 147 k-points, 1,176-point k-mesh for the density of states): 4.8 min on 16 vCPUs (Intel Xeon).", "Together these used 3.8 vCPU-hours."]}}